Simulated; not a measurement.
{"formula": "Ca7H12At2", "space_group": "P-6", "property": "spin–orbit splittings at the band edges", "method": {"name": "r²SCAN with spin–orbit coupling", "program": "dft", "known_error": "In our tests on 11 semiconductors with no atom heavier than tellurium, r²SCAN's split-off energies were typically 5% under the measured ones (in Carrier and Wei, arXiv:cond-mat/0403409), while its gaps are usually too narrow, and its spin splittings have had only one test against measurement (Sakano et al., arXiv:1205.3005)."}, "notes": ["The bands, and so the gap, were made self-consistent with spin–orbit coupling, with no atom moved.", "The remaining notes are on the crystal's structure and ground state.", "Nearly all the compounds of At from which the hull is built are copies of like elements' compounds, so a missing competing phase is likelier than usual.", "Spin–orbit coupling, left out unless a result names it, is strong in At. In our r²SCAN tests it raised four astatides' formation energies by 0.2 eV per At atom, lowered KAtF₄'s by as much, and narrowed the astatides' gaps by up to 0.9 eV.", "The gap in r²SCAN is typically 20 to 30% too narrow, by our tests.", "With spin–orbit coupling a gap in r²SCAN is usually too narrow, so it needn't be nearer the real one than the gap without."], "values": {"r²SCAN_gap_without_the_coupling_eV": 3.31, "r²SCAN_gap_with_the_coupling_eV": 2.9, "valence_top_at": "K", "conduction_bottom_at": "H", "valence_spin_splitting_meV": 84, "conduction_spin_splitting_meV": 2}, "structure": {"cell": {"a": 9.732, "c": 3.867}, "sites": [["Ca", "1a", 0, 0, 0], ["Ca", "3j", 0.3945, 0.077, 0], ["Ca", "3k", 0.0889, 0.7167, 0.5], ["H", "3j", 0.1214, 0.2661, 0], ["H", "3j", 0.4165, 0.3599, 0], ["H", "3k", 0.0482, 0.4334, 0.5], ["H", "3k", 0.2059, 0.1033, 0.5], ["At", "1c", "1/3", "2/3", 0], ["At", "1f", "2/3", "1/3", 0.5]], "relaxed_in": "r²SCAN", "starting_structure": "a guess, made by putting other elements into another crystal's structure, with its cell estimated from like compounds, by learned potentials and a fit to DFT's volumes"}, "ground_state": {"method": "r²SCAN", "program": "dft", "energy_above_hull_meV_per_atom": 69, "magnetic_order": "none"}, "notes_on_the_results": {"notes": ["Without the coupling, neither edge is a threefold level that lies clear of the other bands, so no split-off energy is given.", "Spins at the valence edge: the band's two branches lie 84 meV apart, with their spins along [0 0 1]. The edge is a valley away from the k-points at which time reversal makes them meet, so it has no linear coefficient. Of such points the band comes nearest to the edge at M, 100 meV lower, near which its branches part by 2αk, with α of 0.49 eV Å along [0 1 0], 0.45 along [0 0 1], and next to nothing at right angles to both.", "Spins at the conduction edge: the band's two branches lie 2.1 meV apart. The edge is a valley away from the k-points at which time reversal makes them meet, so it has no linear coefficient."]}, "run_times": {"this_property": ["r²SCAN+SOC single point with band energies (21 atoms, 54 k-points, with a search for the band edges over many further k-points): 5.6 min on 16 vCPUs (Intel Xeon)."]}}